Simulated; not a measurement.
{"formula": "ZnGe0.643Si0.357As2", "space_group": "I-42d", "property": "random alloy", "of": {"alloy": "ZnGe1-xSixAs2", "x": 0.357}, "method": {"name": "r²SCAN on a special quasirandom cell of 112 atoms, at 0 K and without the entropy of mixing; the gap is HSE06's without spin–orbit coupling, self-consistent on one k-point, plus what a dense mesh adds in the end members, and with degenerate band edges averaged", "program": "The DFT code, and icet 4.0 for the arrangement", "known_error": "In our tests on 14 alloys of tetrahedral semiconductors, the gap (with spin–orbit coupling, where that was calculated) was on average 0.2 eV narrower than the measured one (mostly at low temperature); outside the nitrides the bowing was on average 0.1 eV off, and usually too small; and six alloys' interaction parameters lay on average 0.03 eV from those fitted to phase diagrams, usually above."}, "notes": ["The gap with spin–orbit coupling is HSE06's, less the 0.07 eV that the coupling takes from the end members' gaps in r²SCAN, in proportion.", "The distances are means over each shared site's 4 nearest atoms.", "Coordinates of k are in the reciprocal axes of the conventional cell."], "structure": {"cell": {"a": 5.648, "c": 11.105}, "sites": [["Zn", "4a", 0, 0, 0], [{"Ge": 0.643, "Si": 0.357}, "4b", 0, 0, 0.5], ["As", "8d", 0.2552, 0.25, 0.125]], "relaxed_in": "r²SCAN", "starting_structure": "one between the relaxed ZnGeAs2 and ZnSiAs2, both begun in the structure of ZnGeAs2, which is a measured one from the Crystallography Open Database"}, "values": {"band_gap_eV": 1.36, "band_gap_with_spin_orbit_eV": 1.29, "gap_type": "direct", "valence_top_at": "Γ", "conduction_bottom_at": "Γ", "gaps_to_the_conduction_edge_at_other_points_eV": {"zone-boundary point k = (0.5, 0.5, 0)": 1.51}, "bowing_at_this_x_eV": 0.19, "end_members_gaps_in_this_structure_eV": {"ZnGeAs2": 1.04, "ZnSiAs2": 1.77}, "mixing_energy_meV_per_atom": 0.9, "interaction_parameter_eV_per_shared_site": 0.016, "formation_energy_eV_per_atom": -0.246, "density_g_per_cm3": 5.1, "volume_Å3_per_atom": 22.14, "volume_above_vegards_law_percent": 0.0, "mean_nearest_neighbour_distances_Å": {"Ge–As": 2.44, "Si–As": 2.37}}, "ground_state": {"method": "r²SCAN", "program": "dft", "energy_above_hull_meV_per_atom": 1}, "notes_on_the_results": {"notes": ["Two conduction states at Γ cross in this series. One is zinc blende's s-like state, which is the lower of the two in ZnGeAs2. The cations' order folds the other to Γ from zinc blende's zone boundary, and it's the lower in ZnSiAs2, whose least gap needn't be at Γ. This cell's edge is the s-like one, by an unfolding of its semilocal levels onto zinc blende, with the shift that HSE06 gives them in the end members. The bowing is taken between the end members' HSE06 gaps to that same state, which are 1.04 eV in ZnGeAs2 and 2.07 in ZnSiAs2.", "The structure is the supercell's average, in ZnGeAs2's symmetry, and the atoms lie up to 0.08 Å from its sites. A learned potential took the relaxation's first steps, and DFT finished it.", "The formation energy is relative to hcp Zn, diamond Ge, diamond Si and black As (not its usual form)."]}, "run_times": {"this_property": ["r²SCAN single point, 3 runs (8 atoms): from 9 s (75 k-points, spin-polarised) to 9 s (200 k-points) on 4 vCPUs (AMD EPYC), summing to 27 s.", "r²SCAN relaxation (8 atoms, 5×5×5 k-mesh, 5 steps): 12 s on 4 vCPUs (AMD EPYC).", "r²SCAN single point with band energies, 2 runs (8 atoms, 147 k-points): 9 s (bands at 13 k-points) and 14 s (bands at 70 k-points) on 4 vCPUs (AMD EPYC).", "The learned potential PET-MAD, first guess at the structure, which DFT may not use (8 atoms): 11 s on 4 vCPUs (AMD EPYC).", "r²SCAN single point, 4 runs (8 atoms): from 11 s (245 k-points) to 23 s (112 k-points) on 4 vCPUs (AMD EPYC), summing to 69 s.", "r²SCAN relaxation (8 atoms, 75 k-points, 5 steps): 12 s on 4 vCPUs (AMD EPYC).", "r²SCAN relaxation (112 atoms, 2×2×2 k-mesh, 4 steps): 2.4 min on 16 vCPUs (AMD EPYC).", "r²SCAN single point with band energies, 4 runs (8 atoms): from 9 s (75 k-points, bands at 21 k-points) to 12 s (14 k-points, bands at 4 k-points) on 4 vCPUs (AMD EPYC), summing to 44 s.", "r²SCAN single point with band energies (112 atoms, 1 k-point, bands at 3 k-points): 35 s on 16 vCPUs (AMD EPYC).", "The learned potential PET-MAD, relaxations of the shaken end members, with the choice of their supercell (112 atoms): 93 s on 4 vCPUs (AMD EPYC).", "HSE06 single point with band energies, 4 runs (8 atoms, bands at 4 k-points): from 21 s (14 k-points) to 24 s (5×5×5 k-mesh) on 16 vCPUs (AMD EPYC), summing to 89 s.", "icet and the learned potential PET-MAD, search for a special quasirandom structure, and its relaxation to start DFT from (112 atoms): 41 s on 4 vCPUs (AMD EPYC).", "r²SCAN+SOC single point with band energies, 2 runs (8 atoms, 14 k-points, bands at 4 k-points): 26 to 27 s each on 4 vCPUs (AMD EPYC).", "HSE06 single point with unfolded bands (112 atoms, 1 k-point, bands at 2 k-points): 50 min on 32 vCPUs (AMD EPYC).", "HSE06 single point with unfolded bands, 2 runs (8 atoms, 14 k-points, bands at 2 k-points): 90 s to 2.0 min each on 16 vCPUs (Intel Xeon).", "r²SCAN single point with unfolded bands, 3 runs (bands at 2 k-points): from 5 s (8 atoms, 14 k-points) to 5.5 min (112 atoms, 1 k-point) on 16 vCPUs (Intel Xeon), summing to 5.7 min.", "Together these used 31 vCPU-hours.", "Its runs, timed or not, include those on its pure end members."]}}